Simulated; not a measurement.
{"formula": "V6O13", "space_group": "C2/m", "property": "relaxed structure and ground state", "method": {"name": "SCAN", "program": "VASP 6.6.1", "in_general": "The crystal is relaxed with density functional theory in VASP, a plane-wave PAW code, using SCAN, a meta-GGA functional, with spin. DFT starts from a learned potential's guess (PET-MAD or PET-OMat) where that lies near the starting structure, and from the starting structure too where the guess goes far. A few collinear magnetic orders are tried wherever a moment survives, and the relaxation keeps the starting symmetry unless such an order lowers it. All this is at 0 K, for perfectly ordered crystals, without zero-point energy, spin–orbit coupling, a Hubbard U or long-range dispersion forces. VASP gives the energies, forces and stresses, and our own optimiser moves the atoms and the cell, with the stress corrected for the finite cutoff.", "caveats": ["The ground state's runs didn't search the filling of the open d or f shell, so a state of lower energy, perhaps with a gap, may have been missed."]}, "caution": "Some of these results are doubtful; see the notes after them.", "values": {"volume_Å3_per_atom": 11.31, "density_g_per_cm3": 3.97, "formation_energy_eV_per_atom": -2.629, "band_gap_eV": 0.0, "magnetic_order": "ferromagnetic", "net_spin_moment_μB_per_formula_unit": 4.0, "largest_atomic_spin_moment_μB": 0.75}, "structure": {"cell": {"a": 11.846, "b": 3.653, "c": 10.112, "beta": 100.76}, "sites": [["V", "4i", 0.0874, 0, 0.638], ["V", "4i", 0.1474, 0, 0], ["V", "4i", 0.211, 0, 0.3632], ["O", "2a", 0, 0, 0], ["O", "4i", 0.0625, 0, 0.4077], ["O", "4i", 0.1133, 0, 0.8034], ["O", "4i", 0.1769, 0, 0.1985], ["O", "4i", 0.2508, 0, 0.593], ["O", "4i", 0.3197, 0, 0.999], ["O", "4i", 0.3799, 0, 0.3859]], "relaxed_in": "SCAN", "starting_structure": "a measured one from the Crystallography Open Database", "before_relaxation": {"space_group": "C2/m", "cell": {"a": 11.922, "b": 3.68, "c": 10.138, "beta": 100.87}, "sites": [["V", "4i", 0.0874, 0, 0.6369], ["V", "4i", 0.1482, 0, 0.0004], ["V", "4i", 0.2132, 0, 0.3651], ["O", "2a", 0, 0, 0], ["O", "4i", 0.0626, 0, 0.4086], ["O", "4i", 0.114, 0, 0.8031], ["O", "4i", 0.1782, 0, 0.2006], ["O", "4i", 0.251, 0, 0.5923], ["O", "4i", 0.3212, 0, 0.9948], ["O", "4i", 0.3819, 0, 0.3878]]}}, "measured": ["Measured at an unlisted temperature: a = 11.922 Å, b = 3.680 Å, c = 10.138 Å and β = 100.87° (Dernier, Materials Research Bulletin 9, 955, 1974; COD 1542187). The relaxed volume is 1.6% smaller. In the measured cell, the relaxed fractional coordinates put every atom within 0.05 Å of its measured place."], "notes_on_the_results": {"notes": ["Relaxed V₆O₁₃: space group C2/m, 19 atoms in the primitive cell, 11.31 Å³ per atom, 3.97 g/cm³", "Neighbours: V1 has 6 O at 1.64 to 2.29 Å [VO₆ octahedron, uneven bonds, angles 74 to 105°]. V2 has 6 O at 1.75 to 2.04 Å [VO₆ octahedron, uneven bonds, angles 78 to 102°]. V3 has 6 O (1 at 1.64, 4 at 1.90 to 1.97 and 1 at 2.28 Å) [VO₆ octahedron, uneven bonds, angles 77 to 104°]. O1 has 2 V at 1.75 Å (180° apart). O2 has 3 V (1 at 1.75, 1 at 1.90 and 1 at 2.29 Å, the nearest two 151° apart). O3 and O4 have 2 V (1 at 1.64 and 1 at 1.95 to 1.97 Å) (176 to 179° apart). O5 has 4 V (2 at 1.91, 1 at 2.07 and 1 at 2.28 Å). O6 and O7 have 3 V at 1.87 to 2.04 Å. The shortest V–V distance is 3.01 Å.", "Formation energy: −2.629 eV per atom, from bcc V (space group Im-3m, ferromagnetic in SCAN, unlike the real metal) and O₂ molecules.", "Magnetism: undecided, since the lowest states are too close to rank with confidence. One has opposed spins and no net moment, and the results here are for another, which is ferromagnetic, with a net moment of 4.00 μB per formula unit (μ₀M = 0.217 T). The pairs that O bridges at over 140° are V–O–V at 3.49 to 3.65 Å (145 to 180°). The moments within atomic spheres, whose radii are about 0.4 of each atom's shortest bond and so grow with it, are V1 0.31, V2 0.75, V3 0.58, O1 −0.14, O2 −0.08, O3 −0.05, O4 −0.08, O6 −0.08 μB.", "This is the lowest state found from 36 collinear starts. On the structure relaxed from parallel spins, rougher runs with fewer k-points give the states these energies in meV per magnetic atom, by the share of pairs that are opposed: parallel, 0; none of V1–V3 at 3.01 Å, all of V1–V1 at 3.15 Å, none of V1–V2 at 3.60 Å and none of V2–V3 at 3.61 Å, +2.8; none of V1–V3 at 3.01 Å, all of V1–V1 at 3.15 Å, half of V1–V2 at 3.60 Å and half of V2–V3 at 3.61 Å, +9.5. With the full k-points, and relaxed only where that promised a gain, the best other state lies 1.4 meV per magnetic atom higher. The list leaves out further states, from +14.7 up. The atoms that count as magnetic here are 2/3 of the V.", "Band gap (SCAN): none, as the valence and conduction bands overlap, by at least 0.66 eV. The density of states at the Fermi level, averaged over about 0.1 eV, is 0.18 per eV per atom. Its spin polarisation is 100%, in favour of the majority spin. It is a half-metal: the minority spin has a gap of 2.58 eV, with the Fermi level 2.09 eV above the gap's lower edge."]}, "run_times": {"this_calculation": ["VASP, SCAN single point, 2 runs (19 atoms, light settings): 10 min (24 k-points, spin-polarised) and 11 min (80 k-points) on 4 vCPUs (AMD EPYC).", "VASP, SCAN single point, 40 runs (spin-polarised): from 5.0 min (19 atoms, 80 k-points, light settings) to 1.7 h (76 atoms, 24 k-points, light settings) on 16 vCPUs, summing to 19 h.", "VASP, SCAN single point, 2 runs (38 atoms, 144 k-points, spin-polarised): 2.1 to 2.3 h each on 32 vCPUs (AMD EPYC).", "The learned potential PET-OMat, finite-difference Hessian to precondition DFT's relaxation, 2 runs (19 atoms): 10 to 15 s each on 4 vCPUs (AMD EPYC).", "VASP, SCAN relaxation, 2 runs (19 atoms, 108 k-points, spin-polarised): 29 min (6 steps) and 77 min (9 steps) on 32 vCPUs.", "VASP, SCAN single point with band energies (19 atoms, 288 k-points, bands at 291 k-points, spin-polarised): 96 min on 32 vCPUs (AMD EPYC).", "Together these used 556 vCPU-hours."]}}